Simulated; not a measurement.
{"formula": "PbTaF7", "space_group": "P2_1/m", "property": "lattice thermal conductivity", "of": {"temperature_K": 300}, "method": {"name": "the phonons' Boltzmann equation with three-phonon, four-phonon and isotope scattering, and wave-like tunnelling between branches, on forces from r²SCAN", "program": "The DFT code, phono3py 4.13 and FourPhonon 1.3, with our own scripts for the force constants", "known_error": "In our tests near 300 K, some in PBEsol, crystals that were too anharmonic for this method or had imaginary modes came out at 0.3 to 4 times the measured value."}, "notes": ["The crystal is taken as perfectly ordered, and any mixing of its elements on one kind of site, as in a solid solution, would usually lower the conductivity, and greatly if their masses differ widely.", "An element's sites are numbered in the order in which the structure lists them.", "Wavevectors q are in the reciprocal axes of the conventional cell.", "The vibrations are calculated without spin–orbit coupling, which can shift them with such heavy atoms.", "The remaining notes are on the crystal's structure and ground state.", "The gap of a halide in r²SCAN is typically 25 to 35% too narrow, by our tests.", "With spin–orbit coupling a gap in r²SCAN is usually too narrow, so it needn't be nearer the real one than the gap without."], "caution": "Some of these results are doubtful; see the notes after them.", "values": {"conductivity_W_per_m_K": null}, "structure": {"cell": {"a": 4.9, "b": 7.32, "c": 6.79, "beta": 93.92}, "sites": [["Pb", "2e", 0.0147, 0.25, 0.3187], ["Ta", "2e", 0.4639, 0.25, 0.7841], ["F", "2e", 0.1614, 0.25, 0.9488], ["F", "2e", 0.5937, 0.25, 0.5118], ["F", "2e", 0.6381, 0.25, 0.0543], ["F", "4f", 0.1969, 0.0774, 0.6403], ["F", "4f", 0.3264, 0.5303, 0.2097]], "relaxed_in": "r²SCAN", "starting_structure": "a calculated one from the Materials Project"}, "ground_state": {"method": "r²SCAN", "program": "dft", "energy_above_hull_meV_per_atom": 0, "magnetic_order": "none"}, "notes_on_the_results": {"notes": ["The conductivity isn't settled, since at 300 K the calculated widths of its phonons are on average 11.4% of their frequencies, and we trust this perturbation theory only up to 8%. Without four-phonon scattering, whose calculated rates are unsure once they are so high, the mean width would be 6.6%. The fitted force constants give no imaginary phonon.", "The solution itself came to 0.67 W/(m K), as a mean over directions. That and the figures below may be far off, and count as no values. In our tests, crystals that were too anharmonic mostly came out at 0.4 to 0.9 times their measured conductivities, but CuI at 4 times. The force constants were fitted to the forces in 78 randomly displaced supercells, with Born charges found by perturbation theory with r²SCAN.", "By direction, the solution came to 0.64 W/(m K) along a, 0.63 along b and 0.74 along c.", "The heat capacity is 2.58 MJ/(m³ K). In displacements as large as classical thermal motion's, the cubic forces are 16% of the harmonic ones. The strongest bonds set that figure, which says little of a loosely held atom. Over all the modes, most of which carry little heat, the phonons' widths are on average 11.4% of their frequencies, and would be 6.6% without four-phonon scattering. Four-phonon collisions make 30% of the scattering of those that carry the heat.", "Half of the heat is carried by phonons below 90 cm⁻¹, and nine tenths below 522, in a spectrum that reaches 658 and whose widest gap runs from 159 to 226. Half is carried by free paths of over 0.70 nm, in modes that hold 5.9% of the heat capacity. Half is carried by phonons that are faster than 1.3 km/s, and half by those that live longer than 0.56 ps. These medians follow whichever modes still carry the heat, so more scattering can raise them.", "By frequency, in steps of 100 cm⁻¹ from zero, the shares of the heat are 52, 6, 13, 8, 8 and 10%, with 4% above 600. By branch, counted from the lowest at each wavevector, the first 6 carry 12, 13, 4, 10, 1 and 2%, and the other 48 together 59%.", "These are the 8 modes with the largest shares of the heat on this mesh of 441 wavevectors, each with its number of equivalent wavevectors, its frequency, speed and lifetime, and their joint share: branch 4 at q = (1/9, 0, 0), ×2, 23 cm⁻¹, 3.1 km/s, 6.1 ps, 3.1%; branch 2 at q = (1/9, 0, 0), ×2, 19 cm⁻¹, 2.8 km/s, 5.4 ps, 2.2%; branch 2 at q = (0, 0, 1/7), ×2, 16 cm⁻¹, 2.5 km/s, 5.3 ps, 1.6%; branch 4 at q = (1/9, 1/7, 0), ×4, 32 cm⁻¹, 2.8 km/s, 2.0 ps, 1.3%; branch 1 at q = (1/9, 1/7, 0), ×4, 15 cm⁻¹, 1.6 km/s, 4.6 ps, 1.0%; branch 2 at q = (1/9, 0, 1/7), ×2, 19 cm⁻¹, 1.8 km/s, 7.5 ps, 1.0%; branch 1 at q = (1/9, 1/7, −1/7), ×4, 19 cm⁻¹, 1.8 km/s, 3.8 ps, 0.9%; branch 4 at q = (1/9, 0, −1/7), ×2, 34 cm⁻¹, 3.1 km/s, 2.1 ps, 0.9%. The modes nearest Γ also stand for the longer waves that the mesh misses, so their shares, and those of the lowest frequencies, depend on the mesh. The four-phonon rates are sampled at random, so the lifetime and share of a mode that is scattered mostly that way can be far off.", "It would be 25% higher without four-phonon scattering, the same with one isotope of each element, and the same by relaxation times, which treat every collision as resisting the flow. Tunnelling between modes gives 55% of it, or 0.37 W/(m K), which is left out of the shares of the heat above. Our own correction for the longest sound waves, which phono3py's mesh samples poorly, gives 3% of the conductivity. In grains of 100 nm, whose walls scatter every phonon, it is 0.66 W/(m K), or 99% as much. That includes 0.37 W/(m K) of tunnelling, which was calculated again with the walls' scattering added to the modes' widths. Of the heat in those grains, tunnelling aside, half is carried below 97 cm⁻¹ and nine tenths below 523, and the lowest three branches carry 28%. With tunnelling, the conductivity within such a grain is 0.63 W/(m K) along a, 0.63 along b and 0.73 along c. Tunnelling isn't calculated again for the mean values without four-phonon scattering and with one isotope of each element, but is held at 0.37 W/(m K).", "By the fitted force constants, the lowest optical mode at Γ is 11 cm⁻¹, with 90% of its kinetic energy on F (35% on F5 and 24% on F3); and the lowest mode of the waves that double the cell, at q = (0, 1/2, 0), is 30 cm⁻¹, moving the atoms mostly along a, with 51% of its kinetic energy on Pb, 25% on F and 24% on Ta. Under 40 cm⁻¹ the fit can be off by tens of cm⁻¹, and can hide a weak instability. A mode can be low because its atoms are heavy, so these shares needn't show which atom is held most loosely.", "At 300 K its phonons are strongly damped. Heat then also shifts their frequencies, which is left out, and can change the value by a third or more.", "A separate calculation of its harmonic spectrum, by frozen waves, found no imaginary mode at its own wavevectors."]}, "run_times": {"this_property": ["Drawing of randomly displaced supercells: 2 s on 4 vCPUs (AMD EPYC).", "r²SCAN single point, 76 runs: from 9 s (54 atoms, 2×2×2 k-mesh) to 31 s (90 atoms, 2×2×2 k-mesh) on 16 vCPUs, summing to 17 min.", "r²SCAN single point, 6 runs (54 atoms): from 15 s (4 k-points) to 23 s (6 k-points) on 4 vCPUs (AMD EPYC), summing to 1.9 min.", "r²SCAN DFPT permittivity and Born charges with their ground state (18 atoms, 40 k-points, further k-points of its own for the field's response): 12 s on 16 vCPUs (AMD EPYC).", "phono3py and FourPhonon, phonon Boltzmann transport with three-phonon scattering and randomly sampled four-phonon processes, after a fit of force constants to given forces (18 atoms, 441 three-phonon q-points): 7.0 min on 16 vCPUs (AMD EPYC).", "Together these used 6.7 vCPU-hours."]}}